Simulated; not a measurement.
{"formula": "Sr2Ta2O7", "space_group": "Fd-3m", "property": "Bader charges", "method": {"name": "r²SCAN, with Bader's analysis of the density", "program": "our DFT code", "known_error": "In our tests on over 100 crystals, our DFT code's and VASP's mean charges of an element differed by 0.01 e in the median, and by about 0.3 e at most, in perchlorates, where our DFT code's match a calculation with all the electrons."}, "notes": ["Sites are numbered by element in the order of the structure's list, and are given only where an element's atoms differ by 0.05 e or more.", "A Bader charge is not an oxidation state: in a salt it's usually smaller, and in an alloy it also counts how the atoms share the space.", "Our own script averages the atoms' charges, and gives any maximum of the density on a bond between two like atoms of a non-metal or metalloid to those atoms.", "The values leave out spin–orbit coupling.", "The remaining notes are on the crystal's structure and ground state.", "The gap in r²SCAN is typically 20 to 30% too narrow, by our tests."], "caution": "The crystal's structure or ground state is in some doubt; see the notes after the results.", "values": {"mean_charges_e": {"Sr": 1.6, "Ta": 3.06, "O": -1.33}, "charges_of_unlike_sites_e": {"O1": -1.5, "O2": -1.3}, "mean_basin_volumes_Å3": {"Sr": 16.2, "Ta": 9.1, "O": 14.3}}, "structure": {"origin_choice": 2, "cell": {"a": 10.64}, "sites": [["Sr", "16c", 0, 0, 0], ["Ta", "16d", 0.5, 0.5, 0.5], ["O", "8a", 0.125, 0.125, 0.125], ["O", "48f", 0.4378, 0.125, 0.125]], "relaxed_in": "r²SCAN", "starting_structure": "a guess, made by putting other elements into another crystal's structure, and relaxing or resizing it with learned potentials"}, "ground_state": {"method": "r²SCAN", "program": "our DFT code", "energy_above_hull_meV_per_atom": 56, "magnetic_order": "none"}, "notes_on_the_results": {"notes": ["The remaining notes are on the crystal's structure and ground state.", "The crystal lies 56 meV per atom above another structure of this formula, one from the Materials Project in space group Cmc2_1."]}, "run_times": {"this_property": ["Our DFT code, r²SCAN single point with Bader charges (22 atoms, 5×5×5 k-mesh): 17 s on 4 vCPUs (AMD EPYC)."]}}